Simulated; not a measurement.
{"formula": "Gd3Ni2Rh2Si4", "space_group": "Immm", "property": "Mössbauer parameters", "of": {"nucleus": "155Gd"}, "method": {"name": "r²SCAN", "program": "dft", "known_error": "In our tests its isomer shifts missed 17 measured ones by 0.02 mm/s on average, of a range of 0.7."}, "notes": ["The parameters are for atoms at rest. Velocities are for the γ ray of 86.5 keV. The coupling is eQVzz, for the ground level's tabulated quadrupole moment Q of +1270 mb (Stone, IAEA, INDC(NDS)-0833, 2021). A site's number counts its element's sites in the structure's order.", "The isomer shift is against a source in SmPd₃, from the density at the nucleus by a straight line that is fitted to the measured shifts of 17 sites. Thirteen of those sites are in closely related silicides, and none is in an oxide. In our tests on three metals, Vzz was 0.4 to 1.6 times the measured one.", "Spin–orbit coupling is left out, which can move the gradients at and beside Gd. In our tests it moved some heavy elements' by next to nothing, and Bi's in Bi₂Se₃ by over half.", "The gradients are those of the magnetic state, whose order, uneven filling of the orbitals or slight distortion can give a site a gradient or an asymmetry that the structure's symmetry forbids.", "The remaining notes are on the crystal's structure and ground state.", "r²SCAN can choose the wrong magnetic order in a metal."], "structure": {"cell": {"a": 4.05, "b": 4.044, "c": 23.465}, "sites": [["Gd", "2a", 0, 0, 0], ["Gd", "4j", 0.5, 0, 0.144], ["Ni", "4j", 0.5, 0, 0.4027], ["Rh", "4i", 0, 0, 0.2493], ["Si", "4i", 0, 0, 0.4489], ["Si", "4j", 0.5, 0, 0.3052]], "relaxed_in": "r²SCAN", "starting_structure": "a guess, made by putting other elements into another crystal's structure, and relaxing or resizing it with learned potentials"}, "values": {"sites": {"Gd1": {"isomer_shift_mm_per_s": 0.46, "quadrupole_coupling_mm_per_s": 1.33, "Vzz_1e21_V_per_m2": 3.02, "asymmetry": 0.25, "Vzz_axis": "along a"}, "Gd2": {"isomer_shift_mm_per_s": 0.45, "quadrupole_coupling_mm_per_s": 1.98, "Vzz_1e21_V_per_m2": 4.5, "asymmetry": 0.42, "Vzz_axis": "along a"}}, "mean_isomer_shift_mm_per_s": 0.45}, "ground_state": {"method": "r²SCAN", "program": "dft", "energy_above_hull_meV_per_atom": 0, "magnetic_order": "antiferromagnetic"}, "notes_on_the_results": {"notes": ["No hyperfine field is given, since in our tests at Eu and Gd its contact part was 3 to 8 times the whole measured field."]}, "run_times": {"this_property": ["r²SCAN single point with electric field gradients, 2 runs (22 atoms, spin-polarised): 2.1 min (240 k-points) and 3.5 min (560 k-points) on 16 vCPUs (Intel Xeon)."]}}